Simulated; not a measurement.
{"formula": "Lu2Te4O11", "space_group": "C2/c", "property": "spin–orbit splittings at the band edges", "method": {"name": "r²SCAN with spin–orbit coupling", "program": "dft", "known_error": "In our tests on 11 semiconductors with no atom heavier than tellurium, r²SCAN's split-off energies were typically 5% under the measured ones (in Carrier and Wei, arXiv:cond-mat/0403409), while its gaps are usually too narrow, and its spin splittings have had only one test against measurement (Sakano et al., arXiv:1205.3005)."}, "notes": ["The bands, and so the gap, were made self-consistent with spin–orbit coupling, with no atom moved.", "The crystal has an inversion, which with time reversal keeps every level twofold, so no band's spins are split.", "r²SCAN puts lutetium's filled 4f level too high, so it may form the valence top here or mix into it, where a real crystal's doesn't.", "Coordinates of k are in the reciprocal axes of the conventional cell.", "The remaining notes are on the crystal's structure and ground state.", "The gap in r²SCAN is typically 20 to 30% too narrow, by our tests."], "structure": {"cell": {"a": 12.286, "b": 5.072, "c": 16.015, "beta": 105.7}, "sites": [["Lu", "8f", 0.119, 0.2495, 0.0362], ["Te", "8f", 0.1219, 0.219, 0.6974], ["Te", "8f", 0.1275, 0.219, 0.375], ["O", "4e", 0, 0.6515, 0.25], ["O", "8f", 0.0237, 0.0765, 0.5938], ["O", "8f", 0.0698, 0.3953, 0.4563], ["O", "8f", 0.1467, 0.4417, 0.1653], ["O", "8f", 0.2077, 0.0478, 0.9477], ["O", "8f", 0.2462, 0.0619, 0.6256]], "relaxed_in": "r²SCAN", "starting_structure": "a measured one from the Crystallography Open Database"}, "values": {"r²SCAN_gap_without_the_coupling_eV": 3.77, "r²SCAN_gap_with_the_coupling_eV": 3.73, "valence_top_at": "Γ", "conduction_bottom_at": "near k = (0.5, 0.49, −0.02)", "valence_spin_splitting_meV": 0, "valence_spin_splitting_coefficient_α_eV_Å": 0, "conduction_spin_splitting_meV": 0, "conduction_spin_splitting_coefficient_α_eV_Å": 0}, "ground_state": {"method": "r²SCAN", "program": "dft", "energy_above_hull_meV_per_atom": 0, "magnetic_order": "none"}, "notes_on_the_results": {"notes": ["Without the coupling, neither edge is a threefold level that lies clear of the other bands, so no split-off energy is given."]}, "run_times": {"this_property": ["r²SCAN+SOC single point with band energies (34 atoms, 25 k-points, with a search for the band edges over many further k-points): 38 s on 16 vCPUs (AMD EPYC)."]}}